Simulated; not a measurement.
{"formula": "Rb2MnMoN4", "space_group": "C2", "property": "electric field gradients and quadrupole couplings", "method": {"name": "r²SCAN", "program": "dft", "known_error": "In our tests on 74 crystals, none a known magnet or with a U, 83 quadrupole couplings lay typically 10% from the measured ones, but small ones can be far off, and in four salts with nearly degenerate d orbitals Fe's Mössbauer splittings were mostly 1.6 to 3 times too large."}, "notes": ["The gradients are for atoms at rest. Vzz is the tensor's principal value of largest size. A coupling is the size of eQVzz/h, for the isotope's tabulated quadrupole moment Q (Stone, IAEA, INDC(NDS)-0833, 2021). A site's number counts its element's sites in the structure's order.", "The gradients are those of the magnetic state, whose order, uneven filling of the orbitals or slight distortion can give a site a gradient or an asymmetry that the structure's symmetry forbids. Where it makes a site's atoms differ, the largest is given. An NQR line leaves out the hyperfine field of that order, which would split it.", "The remaining notes are on the crystal's structure and ground state.", "r²SCAN can give a metal moments that are too large, or that the real one lacks, and can choose the wrong order."], "caution": "Some of these results are doubtful; see the notes after them.", "structure": {"cell": {"a": 8.397, "b": 8.383, "c": 8.064, "beta": 90.46}, "sites": [["Rb", "2a", 0, 0, 0], ["Rb", "2b", 0, 0.4444, 0.5], ["Rb", "4c", 0.2253, 0.7261, 0.2608], ["Mn", "2a", 0, 0.4518, 0], ["Mn", "2b", 0, 0.9976, 0.5], ["Mo", "4c", 0.2291, 0.7248, 0.7555], ["N", "4c", 0.0878, 0.5795, 0.8388], ["N", "4c", 0.1155, 0.8796, 0.6322], ["N", "4c", 0.1243, 0.1186, 0.381], ["N", "4c", 0.1667, 0.3211, 0.0726]], "relaxed_in": "r²SCAN", "starting_structure": "a calculated one from the Open Quantum Materials Database"}, "values": {"sites": {"Rb1": {"Vzz_1e21_V_per_m2": 1.17, "asymmetry": 0.45, "isotope": "87Rb", "quadrupole_coupling_size_MHz": 3.76, "highest_NQR_line_MHz": 1.94}, "Rb2": {"Vzz_1e21_V_per_m2": -2.9, "asymmetry": 0.98, "isotope": "87Rb", "quadrupole_coupling_size_MHz": 9.35, "highest_NQR_line_MHz": 5.37}, "Rb3": {"Vzz_1e21_V_per_m2": -1.76, "asymmetry": 0.99, "isotope": "87Rb", "quadrupole_coupling_size_MHz": 5.67, "highest_NQR_line_MHz": 3.26}, "Mn1": {"Vzz_1e21_V_per_m2": -1.72, "asymmetry": 0.44, "Vzz_axis": "at 85° to its shortest bond (to N)", "isotope": "55Mn", "quadrupole_coupling_size_MHz": 13.7, "highest_NQR_line_MHz": 3.97}, "Mn2": {"Vzz_1e21_V_per_m2": -0.39, "asymmetry": 0.9, "Vzz_axis": "at 35° to its shortest bond (to N)", "isotope": "55Mn", "quadrupole_coupling_size_MHz": 3.13, "highest_NQR_line_MHz": 0.842}, "Mo": {"Vzz_1e21_V_per_m2": -1.51, "asymmetry": 0.87, "isotope": "95Mo", "quadrupole_coupling_size_MHz": 0.801, "highest_NQR_line_MHz": 0.217}, "N1": {"Vzz_1e21_V_per_m2": -1.34, "asymmetry": 0.32, "isotope": "14N", "quadrupole_coupling_size_MHz": 0.662, "highest_NQR_line_MHz": 0.549}, "N2": {"Vzz_1e21_V_per_m2": 0.62, "asymmetry": 0.96, "isotope": "14N", "quadrupole_coupling_size_MHz": 0.305, "highest_NQR_line_MHz": 0.302}, "N3": {"Vzz_1e21_V_per_m2": -0.59, "asymmetry": 0.48, "isotope": "14N", "quadrupole_coupling_size_MHz": 0.29, "highest_NQR_line_MHz": 0.252}, "N4": {"Vzz_1e21_V_per_m2": -1.39, "asymmetry": 0.34, "isotope": "14N", "quadrupole_coupling_size_MHz": 0.688, "highest_NQR_line_MHz": 0.575}}}, "ground_state": {"method": "r²SCAN", "program": "dft", "energy_above_hull_meV_per_atom": 57, "magnetic_order": "ferrimagnetic", "kind_of_order_is_decided_in_this_method": false}, "notes_on_the_results": {"notes": ["By Löwdin's projections, Mn1's d orbitals hold 5.31 electrons, and dxy + dx²−y² − (dxz + dyz)/2 − dz² is −0.08, with z along the axis of Vzz; Mn2's d orbitals hold 5.40 electrons, and dxy + dx²−y² − (dxz + dyz)/2 − dz² is 0.00, with z along the axis of Vzz. These counts move charge from anions to cations, so they compare only between sites with like neighbours, and to about 0.03 electron. A positive imbalance makes Vzz more positive, but uneven p orbitals, which aren't counted, often outweigh it.", "At Rb1, Rb2, Rb3, Mo, N1, N2, N3 and N4, a coarser mesh of k-points may change the gradient by up to a quarter, or by 0.04 × 10²¹ V/m² where it is small.", "Where the asymmetry is near 1, Vzz's sign and axis say little.", "The remaining notes are on the crystal's structure and ground state.", "The crystal's relaxation began in space group I-4 with 8 atoms in the primitive cell, and didn't keep that symmetry.", "The magnetic order is undecided, since the states that were compared may fill their orbitals differently.", "Without a U, r²SCAN may turn an insulating nitride with moments into a metal: in our tests HSE06 opened a gap of over 0.3 eV in 12 of 40 such metals."]}, "run_times": {"this_property": ["r²SCAN single point with electric field gradients, 2 runs (16 atoms, spin-polarised): 1.8 min (300 k-points) and 4.3 min (640 k-points) on 16 vCPUs (Intel Xeon).", "r²SCAN single point (16 atoms, 300 k-points, spin-polarised): 71 s on 16 vCPUs (Intel Xeon).", "Together these used 1.9 vCPU-hours."]}}